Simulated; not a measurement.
{"formula": "TaCl4", "space_group": "C2/m", "property": "band gap", "method": {"name": "HSE06, without phonons or spin–orbit coupling, but for the values that name the coupling", "program": "dft", "known_error": "We have no test on such crystals, and in our tests on other compounds of early transition metals HSE06 was usually wider than the measured gap, mostly an edge of absorption, by 0.4 to 1.0 eV."}, "notes": ["HSE06's band edges were sought on its k-mesh, at points where the ground state's bands lie at or near their edges, and where its own levels pointed to a narrower gap. So a place that symmetry doesn't fix is usually taken from those bands, and is only rough.", "The change that spin–orbit coupling makes to the gap is from HSE06 made self-consistent with it.", "Coordinates of k are in the reciprocal axes of the conventional cell."], "caution": "The crystal's structure or ground state is in some doubt; see the notes after the results.", "structure": {"cell": {"a": 11.755, "b": 6.752, "c": 8.177, "beta": 131.78}, "sites": [["Ta", "4g", 0, 0.2185, 0], ["Cl", "4i", 0.2172, 0, 0.1814], ["Cl", "4i", 0.3116, 0, 0.8423], ["Cl", "8j", 0.0299, 0.2446, 0.3078]], "relaxed_in": "r²SCAN+rVV10", "starting_structure": "a measured one from the Crystallography Open Database"}, "values": {"band_gap_eV": 2.11, "gap_type": "indirect", "valence_top_at": "near k = (0.56, 0.22, −0.72)", "conduction_bottom_at": "Γ", "least_direct_gap_eV": 2.15, "least_direct_gap_at": "Γ", "band_gap_with_spin_orbit_eV": 2.09, "least_direct_gap_with_spin_orbit_eV": 2.13}, "ground_state": {"method": "r²SCAN+rVV10", "program": "dft", "energy_above_hull_meV_per_atom": 8, "band_gap_eV": 1.38, "band_gap_with_spin_orbit_eV": 1.36, "magnetic_order": "none"}, "notes_on_the_results": {"notes": ["The remaining notes are on the crystal's structure and ground state.", "Learned potentials relaxed some other structures of this formula and put them higher, and DFT didn't calculate them, so one may still be lower."]}, "run_times": {"this_property": ["HSE06 single point with band energies, 2 runs (10 atoms, bands at 1 k-point): 11 s (16 k-points) and 20 s (4×4×4 k-mesh) on 16 vCPUs (AMD EPYC).", "HSE06+SOC single point with band energies (10 atoms, 16 k-points, bands at 1 k-point): 47 s on 16 vCPUs (AMD EPYC).", "Together these used 21 vCPU-minutes."]}}